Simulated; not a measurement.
{"formula": "BaAg10In2", "space_group": "Fmmm", "property": "optical response and colour of a metal", "method": {"name": "r²SCAN", "program": "dft", "known_error": "In our tests on 21 metals, its reflectance near 633 nm missed the measured one by 4 percentage points in the median, but by 19 to 28 in copper, TiN and AuAl₂, and in an earlier test by 38 in VN."}, "notes": ["The spectrum is that of independent particles, without local fields or spin–orbit coupling. The free electrons' damping isn't calculated, but taken as 0.1 eV. The transitions between bands are smeared by 0.1 eV, and their lifetimes, which would smooth peaks and dips, are left out.", "A reflectance is a flat surface's at normal incidence, and the colour is that of its mirror reflection in daylight. They and ε are means over polarisations. The film is free-standing and has that mean ε, and the sunlight is AM1.5G. The sphere is far smaller than the wavelength, and a value for a range is a mean over photon energy.", "r²SCAN puts the filled d bands of Ag too high, so any transitions from them begin too low, in a true metal by some tenths of an eV.", "The lowest plasmon is taken as the first energy at which ε₁ rises through zero with an ε₂ under 2, or under 5 if that zero is sharp."], "values": {"unscreened_plasma_energy_of_free_electrons_eV": 4.77, "least_unscreened_plasma_energy_over_polarisations_eV": 4.15, "polarisation_of_plasmon_and_onset": "along b", "lowest_plasmon_eV": null, "interband_onset_eV": null, "reflectance_percent": {"450 nm": 73, "550 nm": 77, "633 nm": 81, "650 nm": 81}, "permittivity_at_633_nm": {"ε1": -19, "ε2": 11}, "interband_ε2": {"0.5 eV": 101, "0.75 eV": 70, "1 eV": 65, "1.25 eV": 39, "1.5 eV": 24, "2 eV": 10, "3 eV": 3.9, "5 eV": 4.5}, "plasmonic_quality_−ε1/ε2_at_633_nm": 1.7, "colour_CIELAB": {"L*": 91, "a*": 0, "b*": 4, "C*": 4}, "sunlight_absorbed_by_an_opaque_piece_percent": 22, "daylight_through_a_10_nm_film_percent": 35, "width_of_hyperbolic_range_eV": 0.0, "absorption_of_a_small_sphere_in_water_um2_per_um3": {"400 to 700 nm": 23, "700 to 1350 nm": 2.5}, "mean_interband_ε2_from_800_to_2500_nm": 57}, "structure": {"cell": {"a": 5.642, "b": 13.339, "c": 14.27}, "sites": [["Ba", "4a", 0, 0, 0], ["Ag", "8e", 0.25, 0.25, 0], ["Ag", "16m", 0, 0.1133, 0.3892], ["Ag", "16m", 0, 0.1827, 0.1731], ["In", "8d", 0.25, 0, 0.25]], "relaxed_in": "r²SCAN", "starting_structure": "a guess, made by putting other elements into a known structure and scaling its cell"}, "ground_state": {"method": "r²SCAN", "program": "dft", "energy_above_hull_meV_per_atom": 72, "magnetic_order": "none"}, "notes_on_the_results": {"notes": ["The free electrons' plasma energy is 4.77 eV (5.0 along a, 5.1 along b and 4.2 along c). The plasmon is given for light polarised along b, where the crystal conducts best. That polarisation's ε₁ first rises through zero at 4.22 eV, but with an ε₂ of 3.4 that is too damped to count as a plasmon. With such a loss a zero counts only if its width is under a fifth of its energy, and this one's width is 2.90 eV. That polarisation has no plasmon up to 21 eV. By axis, the lowest plasmons are: 7.35 eV along a, none under 8 eV (a zero at 4.22 eV is too damped) along b and 7.43 eV along c.", "Up to 8 eV, the mean ε₂ of the transitions between bands has a local peak of 4.6 at 4.7 eV. For light polarised along b, the ε₂ of the transitions between bands is already over 1 at 0.3 eV, the lowest energy that is looked at, so no onset is given.", "At 633 nm, depending on the polarisation, it reflects 82% along a, 84% along b and 75% along c, a contrast of 9 points.", "Between 0.5 and 5 eV, a small sphere of it in water absorbs with its most prominent peak at 3.47 eV, where its cross-section for each volume is 119 μm² per μm³ and ε is −2.7 + 2.4i for the polarisation that absorbs most. The sphere's plasmon needs ε₁ near −3.5 and a small ε₂.", "From 4.22 eV to 4.99 eV, ε₁ is negative for one polarisation and positive for another, and that is the widest of several such stretches. But to count as hyperbolic it has to be larger in size than ε₂ in both, and no such range is 0.05 eV wide. Within that stretch it comes nearest at 4.40 eV, where ε is −1.2 + 4.3i along a, 0.40 + 3.9i along b and −0.92 + 5.2i along c."]}, "run_times": {"this_property": ["r²SCAN single point with independent-particle optics (13 atoms, 256 k-points, 128-point k-mesh for the optics, 197 bands, k·p interpolation between the k-points): 4.5 min on 4 vCPUs (Intel Xeon)."]}}